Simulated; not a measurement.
{"formula": "Mg4Ni3In8", "space_group": "P-4m2", "property": "electric field gradients and quadrupole couplings", "method": {"name": "r²SCAN", "program": "dft", "known_error": "In our tests on 74 crystals, 83 quadrupole couplings of various elements lay typically 10% from the measured ones, and within 25% four times in five, though small ones can be far off."}, "notes": ["Spin–orbit coupling is left out, which can move the gradients at and beside In. In our tests it moved some heavy elements' by next to nothing, and Bi's in Bi₂Se₃ by over half."], "caution": "Some of these results are doubtful; see the notes after them.", "values": {"sites": null}, "structure": {"cell": {"a": 4.373, "c": 16.128}, "sites": [["Mg", "2g", 0, 0.5, 0.1012], ["Mg", "2g", 0, 0.5, 0.5993], ["Ni", "1a", 0, 0, 0], ["Ni", "1b", 0.5, 0.5, 0], ["Ni", "1c", 0.5, 0.5, 0.5], ["In", "2e", 0, 0, 0.2574], ["In", "2f", 0.5, 0.5, 0.2497], ["In", "2g", 0, 0.5, 0.4159], ["In", "2g", 0, 0.5, 0.9109]], "relaxed_in": "r²SCAN", "starting_structure": "a calculated one from the Alexandria database"}, "ground_state": {"method": "r²SCAN", "program": "dft", "energy_above_hull_meV_per_atom": 77, "magnetic_order": "none"}, "notes_on_the_results": {"notes": ["The gradients are for atoms at rest. Vzz is the tensor's principal value of largest size, in 10²¹ V/m², and η its asymmetry. C_Q is the size of eQVzz/h, for ¹¹⁵In, which has spin 9/2 and Q = +772 mb (Stone, IAEA, INDC(NDS)-0833, 2021). A site's number counts its element's sites in the structure's order. None is given as a value, since a gradient at In didn't settle.", "The gradient at In1 didn't settle, since its Vzz of about +0.93 changes by 0.25 on a coarser mesh of k-points.", "At In2, Vzz = +7.08 along c and η = 0.05, so ¹¹⁵In has C_Q = 132 MHz and its highest NQR line at 22.0 MHz.", "At In3, Vzz = −17.1 at right angles to c and η = 0.19, so ¹¹⁵In has C_Q = 320 MHz and its highest NQR line at 53.1 MHz.", "At In4, Vzz = +11.1 along c and η = 0.11, so ¹¹⁵In has C_Q = 207 MHz and its highest NQR line at 34.5 MHz.", "By Löwdin's projections, In2's p orbital along the axis of Vzz holds 0.69 electrons, and the two across it 0.70 each on average; In3's p orbital along the axis of Vzz holds 0.96 electrons, and the two across it 0.74 each on average; In4's p orbital along the axis of Vzz holds 0.72 electrons, and the two across it 0.95 each on average. These counts move charge from anions to cations, so they compare only between sites with like neighbours, and to about 0.03 electron. In our tests such counts followed large changes of a gradient, but not always those of about 10%.", "Vzz at other sites: Mg1 +0.46, Mg2 −1.13, Ni1 +0.39, Ni2 +0.86, Ni3 +0.44. Vzz at Ni3 is unsure, since it changes much with the k-points.", "At another element's site that isn't called unsure, a coarser mesh of k-points may change the gradient by up to a quarter, or by 0.04 × 10²¹ V/m² where it is small."]}, "run_times": {"this_property": ["r²SCAN single point with electric field gradients (15 atoms, 676 k-points): 33 s on 16 vCPUs (AMD EPYC).", "r²SCAN single point with electric field gradients (15 atoms, 363 k-points): 49 s on 4 vCPUs (AMD EPYC).", "r²SCAN single point (15 atoms, 363 k-points): 55 s on 4 vCPUs (AMD EPYC).", "Together these used 16 vCPU-minutes."]}}